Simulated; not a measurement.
{"formula": "K2Al2Sb2O7", "space_group": "P-3m1", "property": "refractive index and optical absorption", "method": {"name": "r²SCAN by independent particles, moved to HSE06's gap, without excitons, local fields, phonons or spin–orbit coupling", "program": "dft", "known_error": "In our tests on 54 crystals with direct gaps over 1.2 eV, it missed the refractive index measured below the gap by 3% on average, while Abbe numbers were about a quarter too high, and absorption near the edge was often only half the measured."}, "notes": ["If p, d or f levels of Sb form a band edge, spin–orbit coupling mixes them, which can shrink the spread between polarisations.", "Coordinates of k are in the reciprocal axes of the conventional cell.", "The remaining notes are on the crystal's structure and ground state.", "The gap in r²SCAN is typically 20 to 30% too narrow, by our tests."], "structure": {"cell": {"a": 5.654, "c": 8.046}, "sites": [["K", "2d", "1/3", "2/3", 0.4086], ["Al", "2c", 0, 0, 0.213], ["Sb", "2d", "1/3", "2/3", 0.8443], ["O", "1a", 0, 0, 0], ["O", "6i", 0.1686, 0.8314, 0.7086]], "relaxed_in": "r²SCAN", "starting_structure": "a measured one from the Crystallography Open Database"}, "values": {"refractive_index_at_long_wavelengths": 1.76, "electronic_permittivity": 3.1, "refractive_index_at_589_nm": 1.8, "refractive_index_at_589_nm_by_polarisation": {"across c": 1.83, "along c": 1.75}, "birefringence_at_long_wavelengths": 0.06, "birefringence_at_589_nm": 0.074, "abbe_number": 25, "onset_of_direct_absorption_at_1_per_μm_eV": 4.77, "onset_above_band_gap_eV": 0.25, "onset_of_direct_absorption_at_10_per_μm_eV": 4.88, "direct_absorption_at_589_nm_per_μm": 0, "efficiency_of_an_ideal_solar_cell_0.5_μm_thick_by_direct_absorption_percent": 0.0}, "ground_state": {"method": "r²SCAN", "program": "dft", "energy_above_hull_meV_per_atom": 0, "magnetic_order": "none"}, "notes_on_the_results": {"notes": ["Every transition is moved up by 0.72 eV, which makes the least direct gap 4.77 eV, as in HSE06. The band gap in HSE06 is 4.52 eV, and without phonons nothing is absorbed between the two.", "The transition across r²SCAN's least direct gap, at a point near k = (0.31, 0.31, 0), is allowed: its Kane energy 2|p|²/m is 1.51 eV, as a mean over polarisations (2.3 across c and 0.00 along c). Another strong transition lies only 0.06 eV higher, and isn't counted.", "Some polarisation reaches 1 per μm at 4.77 eV, and at 5.16 eV all of them do, a spread of 0.39 eV. By axis, it is first reached at 4.77 eV across c and 5.16 eV along c.", "Up to 12 eV, the mean ε₂, smoothed, has 5 peaks, of which the lowest in energy and the most prominent are 4.7 at 5.3 eV, 2.5 at 6.5 eV, 3.0 at 7.8 eV and 3.0 at 8.8 eV.", "The onsets share the error of HSE06's gap. In our tests on crystals other than halides to which it gave 4 to 6 eV, HSE06 missed 14 measured band gaps by 0.4 eV on average, nearly always too narrow, and 28 edges of absorption by as much, either way."]}, "run_times": {"this_property": ["HSE06 single point with band energies (13 atoms, 36 k-points, bands at 6 k-points): 15 s on 16 vCPUs (AMD EPYC).", "r²SCAN single point with independent-particle optics, 2 runs (13 atoms, 100 k-points): 10 s (1 k-point for the optics, 25 empty bands) and 3.9 min (46 empty bands) on 4 vCPUs (AMD EPYC).", "Together these used 20 vCPU-minutes."]}}